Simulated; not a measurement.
{"material": "P2₁3 CoSi(110) on R-3m PtCoO₂(01-12)", "family": "joints between two conductors", "design": {"substrate": "PtCoO2", "film": "CoSi", "fit": 1}, "method": "One abrupt interface between two stoichiometric slabs in vacuum, at 0 K, with the film strained to the substrate. Indices are on the axes of each space group's standard setting. Each crystal was relaxed beforehand in r²SCAN+rVV10 in VASP. The learned potential PET-MAD ranked its faces and endings, and with D3 chose the arrangement, and but for magnetic metals and some other magnets set the film's thinning and inner displacements and each slab's far face, which DFT holds as they are. r²SCAN+rVV10 in our DFT code (PAW, 480 eV, dipole correction) relaxed up to 6 Å on each side of the interface, and the same atoms of each slab alone, for up to three pairs of endings. The values are those of the pair with the highest work of separation less the cost of its two cuts, which is the potential's less what the bare slabs gain in DFT.", "check_against_measurements": {"summary": "The works were compared with published values for 30 pairs. The 6 pairs of solid elements, whose values rest on estimated surface energies, were 0.27 J/m² off (root mean square), but the 24 of a metal on a carbide, nitride or boride, mostly measured as liquid drops and then raised by 28% (the median by which the solid metals' calculated surface energies exceed their liquids' measured surface tensions), were 1.3 J/m² too high on average, and their differences hardly beat predicting none (1.15 against 1.26 J/m²). The work functions of 41 faces, nearly all of elements, were 0.31 eV off, and 0.11 eV too low on average. Works between other compounds, and the distance, are unchecked. About a fifth of the library was added after this comparison: most of its magnets, ordered alloys and semimetals, every crystal of over 24 atoms, and those with Pr, Nd or a noble gas.", "properties": {"work of separation": {"bar": "missed, with an error in a change of 1.18 J/m², against a bar of 0.45 and 1.44 for predicting no change", "least_change_taken_as_resolved": "1.45 J/m²"}, "contact potential": {"bar": "missed, with an error in a change of 0.41 eV, against a bar of 0.30 and 0.82 for predicting no change", "least_change_taken_as_resolved": "0.45 eV"}}}, "warnings": ["Nothing tests how far the two crystals would react in time, or whether this interface could be grown. Other faces, endings or oxygen contents can give very different values."], "substrate": {"formula": "PtCoO2", "space_group": "R-3m", "lattice_lengths_A": [2.815, 2.815, 17.819], "face": "(01-12)", "cells_in_the_ending": 1, "outer_planes_before_relaxing": "O, PtCo at 0.5 Å, O at 1.1 Å, O at 2.4 Å", "on_the_relaxed_bare_face": "each element's outermost atom lies at a depth of 0.0 Å for O, 0.5 Å for Co and 0.6 Å for Pt", "bare_work_function_eV": 5.08}, "film": {"formula": "CoSi", "space_group": "P2_13", "lattice_lengths_A": [4.376, 4.376, 4.376], "face": "(110)", "cells_in_the_ending": 1, "outer_planes_before_relaxing": "Si, CoSi at 0.6 Å, Co₂ at 1.4 Å, CoSi at 2.1 Å", "on_the_relaxed_bare_face": "each element's outermost atom lies at a depth of 0.0 Å for Si and 0.6 Å for Co", "note": "The lattice lengths are the unstrained crystal's, and the bare levels the strained film's.", "bare_work_function_eV": 5.04}, "fit": "2 cells of CoSi(110) on 3 of PtCoO₂(01-12), with [1-10] along [01-1-1], in 52.0 Å² and 124 atoms; the film is strained by −0.5% and −3.5% in the plane and +1.8% along its normal", "values": {"work_of_separation_J_per_m2": 2.29, "shortest_distance_across_A": 1.76, "contact_potential_eV": -0.04}, "standard_errors": {}, "definitions": {"work_of_separation_J_per_m2": "The energy to part the interface into two relaxed slabs, with the film still strained.", "shortest_distance_across_A": "The shortest distance between an atom of the substrate and one of the film.", "contact_potential_eV": "The film's work function less the substrate's, on the bare faces that join."}, "search": ["the learned potential PET-MAD, with D3's dispersion, relaxed 32 placings, and has a work of separation of 2.60 J/m² for this one", "PtCoO₂ ends, before relaxing and in one cell of its face, in O, PtCo at 0.5 Å, O at 1.1 Å, O at 2.4 Å", "CoSi ends, before relaxing and in one cell of its face, in Si, CoSi at 0.6 Å, Co₂ at 1.4 Å, CoSi at 2.1 Å", "CoSi is chiral, and the search may have laid it in either hand"], "other_endings": [], "bonding": "shortest distance across 1.76 Å (Si–O, the film's atom first); contacts within 1.17 times their covalent radii and 0.7 Å of both atoms' shortest: Si–O 3.8 per nm² at 1.76–1.78 Å, Co–O 1.9 per nm² at 2.11 Å, Si–Pt 5.8 per nm² at 2.29–2.57 Å, Si–Co 5.8 per nm² at 2.45–2.57 Å, Co–Co 3.8 per nm² at 2.65–2.74 Å, Co–Pt 1.9 per nm² at 2.99 Å", "structure": {"cell_A": [[0.0, 6.158, 0.0], [-8.446, 0.0, 0.0], [0.0, 0.0, 38.4]], "symbols": "O Co Pt O O Co Pt O O Co Pt O O Co Pt O O Co Pt O O Co Pt O O Co Pt O O Co Pt O O Co Pt O O Co Pt O O Co Pt O O Co Pt O O Co Pt O O Co Pt O O Co Pt O Si Co Si Co Co Co Si Si Si Co Si Co Co Co Si Si Si Co Si Co Co Co Si Si Si Co Si Co Co Co Si Si Si Co Si Co Co Co Si Si Si Co Si Co Co Co Si Si Si Co Si Co Co Co Si Si Si Co Si Co Co Co Si Si", "substrate_atoms": 60, "positions_from_the_learned_potential_A": [[-4.22, 2.41, 7.37], [-5.63, 3.49, 7.88], [-4.22, 0.53, 7.93], [-4.22, 4.72, 8.34], [-5.63, 3.09, 9.69], [-4.22, 4.24, 10.19], [-5.63, 1.15, 10.23], [-5.63, 5.38, 10.73], [-4.22, 3.73, 12.02], [-5.63, 4.87, 12.54], [-4.22, 1.79, 12.54], [-4.22, 6.02, 13.07], [-5.64, 4.37, 14.36], [-4.23, 5.52, 14.89], [-5.65, 2.42, 14.88], [-5.63, 0.51, 15.45], [-4.22, 4.97, 16.69], [-5.65, 6.07, 17.34], [-4.21, 2.99, 17.15], [-4.18, 1.04, 17.88], [-1.41, 2.41, 7.37], [-2.81, 3.49, 7.88], [-1.41, 0.53, 7.93], [-1.41, 4.72, 8.34], [-2.81, 3.09, 9.69], [-1.41, 4.24, 10.19], [-2.82, 1.15, 10.23], [-2.81, 5.38, 10.73], [-1.41, 3.73, 12.02], [-2.82, 4.87, 12.54], [-1.41, 1.79, 12.54], [-1.41, 6.02, 13.06], [-2.82, 4.37, 14.35], [-1.41, 5.52, 14.87], [-2.8, 2.42, 14.86], [-2.81, 0.5, 15.41], [-1.41, 4.99, 16.67], [-2.77, 6.08, 17.3], [-1.44, 3.07, 17.28], [-1.41, 1.12, 17.93], [-7.04, 2.41, 7.37], [-8.44, 3.49, 7.88], [-7.04, 0.53, 7.93], [-7.04, 4.72, 8.34], [-8.45, 3.09, 9.69], [-7.04, 4.24, 10.19], [-0.0, 1.15, 10.23], [-8.45, 5.38, 10.73], [-7.04, 3.73, 12.02], [0.0, 4.87, 12.54], [-7.04, 1.79, 12.54], [-7.04, 6.02, 13.07], [-8.44, 4.38, 14.36], [-7.04, 5.53, 14.89], [-0.0, 2.44, 14.88], [-0.01, 0.52, 15.4], [-7.05, 5.02, 16.69], [-0.03, 6.12, 17.28], [-7.03, 3.11, 17.29], [-7.08, 1.11, 17.85], [-2.24, 2.5, 31.03], [-0.14, 1.94, 30.43], [-1.38, 0.08, 30.49], [-3.45, 5.75, 29.78], [-1.36, 4.13, 29.62], [-2.24, 1.73, 28.86], [-3.51, 3.61, 29.08], [-0.09, 1.07, 28.34], [-2.19, 5.67, 27.97], [-0.12, 5.03, 27.36], [-1.39, 3.2, 27.4], [-3.46, 2.61, 26.71], [-1.35, 1.06, 26.46], [-2.23, 4.79, 25.81], [-3.51, 0.49, 25.81], [-0.09, 4.14, 25.24], [-2.2, 2.61, 24.84], [-0.13, 1.95, 24.25], [-1.39, 0.1, 24.25], [-3.45, 5.68, 23.6], [-1.35, 4.14, 23.35], [-2.19, 1.7, 22.69], [-3.49, 3.56, 22.7], [-0.09, 1.07, 22.03], [-2.19, 5.71, 21.66], [-0.14, 5.02, 21.14], [-1.4, 3.14, 21.0], [-3.49, 2.62, 20.58], [-1.33, 1.03, 20.06], [-2.31, 4.81, 19.57], [-3.59, 0.6, 19.5], [-0.11, 4.15, 18.99], [-6.46, 2.5, 31.03], [-4.36, 1.94, 30.43], [-5.6, 0.08, 30.49], [-7.67, 5.75, 29.78], [-5.59, 4.13, 29.62], [-6.46, 1.73, 28.86], [-7.73, 3.61, 29.08], [-4.31, 1.07, 28.34], [-6.41, 5.67, 27.97], [-4.34, 5.03, 27.36], [-5.62, 3.2, 27.4], [-7.68, 2.61, 26.71], [-5.58, 1.06, 26.46], [-6.46, 4.79, 25.81], [-7.73, 0.49, 25.81], [-4.31, 4.14, 25.24], [-6.42, 2.61, 24.84], [-4.34, 1.96, 24.27], [-5.62, 0.1, 24.26], [-7.7, 5.68, 23.59], [-5.57, 4.14, 23.36], [-6.48, 1.71, 22.75], [-7.75, 3.55, 22.67], [-4.29, 1.08, 22.16], [-6.45, 5.65, 21.73], [-4.34, 5.04, 21.2], [-5.63, 3.16, 21.09], [-7.69, 2.63, 20.51], [-5.58, 1.02, 20.42], [-6.44, 4.81, 19.59], [-7.58, 0.62, 19.45], [-4.37, 4.1, 19.12]], "relaxed_positions_A": [[-4.22, 2.41, 7.37], [-5.63, 3.49, 7.88], [-4.22, 0.53, 7.93], [-4.22, 4.72, 8.34], [-5.63, 3.09, 9.69], [-4.22, 4.24, 10.19], [-5.63, 1.15, 10.23], [-5.63, 5.38, 10.73], [-4.22, 3.73, 12.02], [-5.63, 4.87, 12.54], [-4.22, 1.79, 12.54], [-4.22, 6.02, 13.06], [-5.63, 4.36, 14.36], [-4.22, 5.52, 14.89], [-5.64, 2.41, 14.87], [-5.62, 0.5, 15.44], [-4.2, 4.97, 16.67], [-5.63, 6.04, 17.34], [-4.19, 3.0, 17.14], [-4.17, 1.03, 17.86], [-1.41, 2.41, 7.37], [-2.81, 3.49, 7.88], [-1.41, 0.53, 7.93], [-1.41, 4.72, 8.34], [-2.81, 3.09, 9.69], [-1.41, 4.24, 10.19], [-2.82, 1.15, 10.23], [-2.81, 5.38, 10.73], [-1.41, 3.73, 12.02], [-2.82, 4.87, 12.54], [-1.41, 1.79, 12.54], [-1.41, 6.02, 13.05], [-2.81, 4.36, 14.35], [-1.4, 5.52, 14.87], [-2.8, 2.41, 14.84], [-2.81, 0.5, 15.41], [-1.4, 4.98, 16.66], [-2.76, 6.07, 17.31], [-1.43, 3.05, 17.24], [-1.39, 1.11, 17.92], [-7.04, 2.41, 7.37], [-8.44, 3.49, 7.88], [-7.04, 0.53, 7.93], [-7.04, 4.72, 8.34], [-8.45, 3.09, 9.69], [-7.04, 4.24, 10.19], [-0.0, 1.15, 10.23], [-8.45, 5.38, 10.73], [-7.04, 3.73, 12.02], [0.0, 4.87, 12.54], [-7.04, 1.79, 12.54], [-7.04, 6.02, 13.06], [-8.44, 4.37, 14.35], [-7.03, 5.52, 14.88], [0.01, 2.42, 14.87], [-0.0, 0.51, 15.39], [-7.03, 5.0, 16.67], [-0.01, 6.07, 17.29], [-7.02, 3.09, 17.25], [-7.07, 1.11, 17.84], [-2.27, 2.5, 31.12], [-0.17, 1.94, 30.53], [-1.41, 0.08, 30.59], [-3.48, 5.75, 29.88], [-1.39, 4.13, 29.71], [-2.27, 1.73, 28.96], [-3.54, 3.61, 29.18], [-0.12, 1.07, 28.43], [-2.22, 5.67, 28.07], [-0.15, 5.03, 27.45], [-1.42, 3.2, 27.49], [-3.49, 2.61, 26.8], [-1.38, 1.06, 26.55], [-2.26, 4.79, 25.91], [-3.54, 0.49, 25.9], [-0.12, 4.14, 25.33], [-2.23, 2.61, 24.93], [-0.16, 1.95, 24.32], [-1.42, 0.1, 24.32], [-3.48, 5.68, 23.68], [-1.38, 4.14, 23.42], [-2.22, 1.7, 22.76], [-3.52, 3.56, 22.77], [-0.12, 1.06, 22.08], [-2.22, 5.7, 21.72], [-0.17, 5.01, 21.14], [-1.43, 3.11, 21.04], [-3.51, 2.59, 20.63], [-1.32, 0.99, 20.03], [-2.37, 4.81, 19.6], [-3.65, 0.6, 19.51], [-0.14, 4.15, 19.0], [-6.49, 2.5, 31.12], [-4.39, 1.94, 30.53], [-5.63, 0.08, 30.59], [-7.7, 5.75, 29.88], [-5.62, 4.13, 29.71], [-6.49, 1.73, 28.96], [-7.76, 3.61, 29.18], [-4.34, 1.07, 28.43], [-6.44, 5.67, 28.07], [-4.37, 5.03, 27.45], [-5.65, 3.2, 27.49], [-7.71, 2.61, 26.8], [-5.61, 1.06, 26.55], [-6.49, 4.79, 25.91], [-7.76, 0.49, 25.9], [-4.34, 4.14, 25.33], [-6.45, 2.61, 24.93], [-4.37, 1.96, 24.35], [-5.65, 0.1, 24.34], [-7.73, 5.69, 23.67], [-5.6, 4.14, 23.43], [-6.52, 1.71, 22.82], [-7.78, 3.56, 22.74], [-4.32, 1.08, 22.24], [-6.48, 5.65, 21.79], [-4.37, 5.03, 21.24], [-5.66, 3.15, 21.19], [-7.71, 2.63, 20.56], [-5.59, 1.01, 20.49], [-6.47, 4.8, 19.64], [-7.56, 0.64, 19.46], [-4.44, 4.01, 19.18]], "largest_force_eV_per_A": 0.076}, "run_times": ["structure search with the learned potential PET-MAD and D3 (124 atoms): 166 s on 16 vCPUs (Intel Xeon).", "r²SCAN+rVV10 relaxation of a slab in our DFT code, 3 runs (60 to 124 atoms): 84 to 378 s each on 16 vCPUs (Intel Xeon).", "r²SCAN+rVV10 single point of a slab in our DFT code, 3 runs (60 to 124 atoms): 53 to 295 s each on 16 vCPUs (AMD EPYC, Intel Xeon)."]}